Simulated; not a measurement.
{"series": "On chlorides, heavier halides and chlorinated surfaces, Zn(C₂H₅)₂ hands one C₂H₅ to a metal atom, and leaves with one of the surface's halogen atoms", "what_changes": "the surface", "about": "These values are gathered from the members' own records, and the series may have further members that aren't given here. A pair of members is compared in the methods that have both. The methods disagree on it if two put it in opposite orders, each by more than any stated margin, and it's otherwise too close to tell if one is within that margin. Signs are counted likewise. A percentage is null where the mean size is within the margin. Agreement between methods doesn't show that they're right.", "quantities": [{"quantity": "the barrier from the lowest earlier minimum on the surface to the saddle, in eV"}, {"quantity": "the largest rise on the whole way from the reactants to the products, any desorption included, in eV", "methods_and_checks": ["A model of a step in thermal atomic layer etching. Materials and reagents are varied systematically, so this pair needn't be a known or workable etch. A star marks what is bound to the surface. Each gas is the one written molecule, though some would condense or form dimers, as those of Al and Ga do strongly. Plane-wave PAW DFT on slabs in the DFT code, with no zero-point terms. A learned potential proposed the structures, r²SCAN+rVV10 converged them, and any other method is a single point on those. This sort missed our check against the temperatures at which chlorosilanes begin to exchange Cl for F on fluoride powders, which tests only an order. Over 14 cases, the path's highest point over the free reagent in r²SCAN+rVV10 put 16 of 22 like pairs (73%) in the measured order, where the mark was 75% and chance gives 50%. No other reagent or sort of surface was tested. Si(CH₃)₄, which doesn't react, lay above SiCl₄ on 5 of the 5 fluorides that have both values, where the mark was 5 of 6. No single step's measured barrier was found. RPBE has no dispersion term, so can put a state that dispersion binds, as it does a large adsorbed molecule, far too high. The methods' agreement is therefore also counted without it. A search with twice the effort and another seed led DFT to a highest saddle or a product over 0.1 eV lower in 8 of 28 repeated cases (by up to 1.19 eV), and to another sort of outcome in 3. On bare oxides alone, it found a lower one in 4 of 7. "], "members": [{"member": "CoCl₂(10-14)", "note": "Cl* + Zn(C₂H₅)₂ → C₂H₅* + ZnCl(C₂H₅). Zn goes to a bridging Cl of the same Co atom. The total spin changes on the way. In r²SCAN+rVV10 this path's own products lie 0.9 eV above the saddle. The gap all but closes on the way. Its rise runs up to a product that has a lower form."}, {"member": "CuCl(110)", "note": "Cl* + Zn(C₂H₅)₂ → C₂H₅* + ZnCl(C₂H₅). Zn goes to a bridging Cl of the same Cu atom. In r²SCAN+rVV10 this path's own products lie 1.0 eV above the saddle. Its path ends far above the lowest product."}, {"member": "CuCl₂(001)", "note": "Cl* + Zn(C₂H₅)₂ → C₂H₅* + ZnCl(C₂H₅). Zn goes to a bridging Cl of the same Cu atom. The total spin changes on the way. Another pose relaxed to a reacted state, so there may be an easier way. The Zn–Cl bond is already made at the path's start, and its forming may have a barrier. In r²SCAN+rVV10 this path's own products lie 0.4 eV above the saddle. The gap all but closes on the way. Its path ends far above the lowest product."}, {"member": "FeCl₂(10-14)", "note": "Cl* + Zn(C₂H₅)₂ → C₂H₅* + ZnCl(C₂H₅). Zn goes to a bridging Cl of the same Fe atom. In r²SCAN+rVV10 this path's own products lie 0.7 eV above the saddle. The gap all but closes on the way. HSE06-D3(BJ) is less sure here. Its own record lists a doubt.", "r²SCAN+rVV10": 1.43, "HSE06-D3(BJ)": 1.4, "rev-vdW-DF2": 1.12, "RPBE": 0.96}, {"member": "GaN(0001), with three Cl for every four top Ga atoms", "note": "Cl* + Zn(C₂H₅)₂ → C₂H₅* + ZnCl(C₂H₅). Zn goes to a terminal Cl that isn't bonded to that Ga atom. Its own record lists a doubt.", "r²SCAN+rVV10": 0.82, "HSE06-D3(BJ)": 0.85, "rev-vdW-DF2": 0.96, "RPBE": 1.99}, {"member": "LaCl₃(10-10)", "note": "Cl* + Zn(C₂H₅)₂ → C₂H₅* + ZnCl(C₂H₅). Zn goes to a bridging Cl of the same La atom. In r²SCAN+rVV10 this path's own products lie 0.6 eV above the saddle. Its own record lists a doubt.", "r²SCAN+rVV10": 1.9, "HSE06-D3(BJ)": 1.97, "rev-vdW-DF2": 1.73, "RPBE": 1.38, "ωB97M-V": 2.01}, {"member": "MgCl₂(10-14)", "note": "Cl* + Zn(C₂H₅)₂ → C₂H₅* + ZnCl(C₂H₅). Zn goes to a bridging Cl of the same Mg atom. In r²SCAN+rVV10 this path's own products lie 0.5 eV above the saddle. Its path ends far above the lowest product."}, {"member": "NiCl₂(10-14)", "note": "Cl* + Zn(C₂H₅)₂ → C₂H₅* + ZnCl(C₂H₅). Zn goes to a bridging Cl of the same Ni atom. The total spin changes on the way. In r²SCAN+rVV10 this path's own products lie 0.3 eV above the saddle. A second try's path, which wasn't taken, has its top 0.5 eV lower in r²SCAN+rVV10, so there may be an easier way. The gap all but closes on the way. It runs up to products 0.1 eV above their lowest form. Its own record lists a doubt. ", "r²SCAN+rVV10": 1.65, "HSE06-D3(BJ)": 2.18, "rev-vdW-DF2": 0.8, "RPBE": 0.3}, {"member": "chlorinated monoclinic HfO₂(-111), with 9.2 Cl per nm²", "note": "Cl* + Zn(C₂H₅)₂ → C₂H₅* + ZnCl(C₂H₅). Zn goes to a bridging Cl that isn't bonded to that Hf atom. In r²SCAN+rVV10 this path's own products lie 0.4 eV above the saddle. It's on the prepared surface, which can rebuild to a lower form. Its path ends far above the lowest product."}, {"member": "α-PdCl₂(110)", "note": "Cl* + Zn(C₂H₅)₂ → C₂H₅* + ZnCl(C₂H₅). Zn goes to a bridging Cl of the same Pd atom. The gap all but closes on the way. Its own record lists a doubt.", "r²SCAN+rVV10": 0.87, "HSE06-D3(BJ)": 0.83, "rev-vdW-DF2": 0.73, "RPBE": 0.88}, {"member": "δ-ZnCl₂(100)", "note": "Cl* + Zn(C₂H₅)₂ → C₂H₅* + ZnCl(C₂H₅). Zn goes to a bridging Cl of the same Zn atom. In r²SCAN+rVV10 this path's own products lie 0.4 eV above the saddle. In r²SCAN+rVV10 another proposed path, which wasn't followed, has a saddle 0.3 eV lower. Its rise runs up to a product that has a lower form."}], "agreement": {"margin": 0.03, "all methods but RPBE": {"on_each_member's_sign": {"agree": 5, "disagree": 0}, "on_each_pair's_order": {"agree": 6, "disagree": 4}}, "all methods": {"on_each_member's_sign": {"agree": 5, "disagree": 0}, "on_each_pair's_order": {"agree": 3, "disagree": 7}}, "HSE06-D3(BJ) against r²SCAN+rVV10": {"on_each_member's_sign": {"agree": 5, "disagree": 0}, "on_each_pair's_order": {"agree": 8, "disagree": 1, "too_close_to_tell": 1}, "mean_difference": 0.112, "mean_absolute_difference_as_percent_of_the_mean_size": 10.5, "mean_absolute_difference_in_changes_between_members_as_percent_of_their_mean_size": 42.2}, "rev-vdW-DF2 against r²SCAN+rVV10": {"on_each_member's_sign": {"agree": 5, "disagree": 0}, "on_each_pair's_order": {"agree": 7, "disagree": 3}, "mean_difference": -0.266, "mean_absolute_difference_as_percent_of_the_mean_size": 24.1, "mean_absolute_difference_in_changes_between_members_as_percent_of_their_mean_size": 73.1}, "RPBE against r²SCAN+rVV10": {"on_each_member's_sign": {"agree": 5, "disagree": 0}, "on_each_pair's_order": {"agree": 4, "disagree": 6}, "mean_difference": -0.232, "mean_absolute_difference_as_percent_of_the_mean_size": 52.8, "mean_absolute_difference_in_changes_between_members_as_percent_of_their_mean_size": 189.5}}}, {"quantity": "the saddle's energy from the gas, in eV"}, {"quantity": "the adsorption energy, in eV"}, {"quantity": "the reaction energy, in eV"}]}